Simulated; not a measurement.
{"formula": "Ce8Sb2S15", "space_group": "I4_1cd", "property": "a calculation that gave no result", "of": "relaxed structure and ground state", "method": {"name": "revPBE", "program": "dft", "in_general": "The crystal is relaxed with density functional theory in a plane-wave PAW code, using revPBE, a GGA functional, with spin. DFT starts from a learned potential's guess (PET-MAD or PET-OMat) where that lies near the starting structure, and from the starting structure too where the guess goes far. A few collinear magnetic orders are tried wherever a moment survives, and the relaxation keeps the starting symmetry unless such an order lowers it. All this is at 0 K, for perfectly ordered crystals, without zero-point energy, spin–orbit coupling, a Hubbard U or long-range dispersion forces."}, "notes": ["Its times may leave out other runs that it had begun."], "structure": {"relaxed_in": null, "starting_structure": "a measured one from the Crystallography Open Database", "before_relaxation": {"space_group": "I4_1cd", "cell": {"a": 15.787, "c": 19.799}, "sites": [["Ce", "16b", 0.0189, 0.1498, 0], ["Ce", "16b", 0.0196, 0.3455, 0.8804], ["Ce", "16b", 0.1383, 0.2067, 0.248], ["Ce", "16b", 0.1424, 0.3506, 0.0671], ["Sb", "16b", 0.1028, 0.2844, 0.6651], ["S", "8a", 0, 0, 0.0689], ["S", "16b", 0.0235, 0.1714, 0.3612], ["S", "16b", 0.0267, 0.3267, 0.5164], ["S", "16b", 0.0367, 0.3487, 0.1914], ["S", "16b", 0.038, 0.1475, 0.6945], ["S", "16b", 0.1569, 0.1666, 0.1011], ["S", "16b", 0.1589, 0.2464, 0.9411], ["S", "16b", 0.1606, 0.3267, 0.7778]]}}, "notes_on_the_results": {"notes": ["It was stopped before it finished."]}, "run_times": {"this_calculation": ["The learned potential PET-MAD, first guess at the structure, which DFT may not use (100 atoms): 19 s on 4 vCPUs (AMD EPYC).", "revPBE single point, with its SCF unconverged, 84 runs (100 atoms, spin-polarised): from 26 min to 4.2 h (both of those: 16 k-points, light settings) on 16 vCPUs, summing to 184 h.", "revPBE single point, with its SCF unconverged, 2 runs (100 atoms, 75 k-points, spin-polarised): 54 min to 2.7 h each on 32 vCPUs (AMD EPYC).", "revPBE single point, 12 runs (100 atoms, spin-polarised): from 61 min to 4.0 h (both of those: 16 k-points, light settings) on 32 vCPUs, summing to 25 h.", "revPBE single point (100 atoms, 16 k-points, light settings): 4.5 min on 16 vCPUs (AMD EPYC).", "revPBE relaxation, with its SCF unconverged (100 atoms, 16 k-points, spin-polarised): 51 min on 16 vCPUs (Intel Xeon).", "revPBE relaxation (100 atoms, 16 k-points, spin-polarised, 9 steps): 4.9 h on 32 vCPUs (AMD EPYC).", "revPBE single point, out of memory, 2 runs (100 atoms, spin-polarised): 2 s (16 k-points, light settings) and 2 s (75 k-points) on 32 vCPUs (AMD EPYC).", "Together these used 4037 vCPU-hours."]}}